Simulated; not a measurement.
{"formula": "AgMnO4", "space_group": "P2_1/c", "property": "Seebeck coefficient against doping and temperature", "of": {"carriers": "electrons"}, "method": {"name": "Boltzmann equation at a constant relaxation time, on r²SCAN's bands with spin–orbit coupling", "program": "The DFT code and BoltzTraP2 26.3.1", "known_error": "In our tests on 18 doped crystals with gaps under 1 eV in r²SCAN, it missed 76 measured coefficients by 24 μV/K in the median, and nine in ten by under 100. Our checks add no k-points between the lines that a note describes, so a value can occasionally be off by several times what they show, above all where many bands cross near an edge, as in a supercell."}, "notes": ["The undoped values hang on the gap, and the coefficient above all on the assumption that electrons and holes have the same relaxation time. At 300 K they hold only for a perfect crystal, since a real one's defects can outnumber so few carriers.", "Each mass is that of one parabolic band with as many electrons and the same conductivity or Seebeck coefficient. Those are of the electrons alone, and count the undoped crystal's own among them.", "The values without an axis are for grains of all orientations side by side. In so low a symmetry the axes are the conductivity's principal ones, which are found anew at each doping and temperature.", "While one sign of carrier conducts, the coefficient depends on how the relaxation time changes with energy, and not on its length. The second set of values has scattering in proportion to the density of states, which in doped crystals missed measurements by more, nearly always falling short, and sometimes had the wrong sign.", "Doping only moves the Fermi level in the static crystal's bands, which is crude at 10²¹ per cm³. Phonon drag and polarons are left out, and whether the crystal can be so doped or so heated isn't calculated.", "The remaining notes are on the crystal's structure and ground state.", "r²SCAN puts Cu's and Ag's filled d levels too high, so such a compound's gap is typically 0.8 to 1.5 eV too narrow, and can close."], "caution": "Some of these results are doubtful; see the notes after them.", "structure": {"cell": {"a": 5.568, "b": 8.269, "c": 8.687, "beta": 126.11}, "sites": [["Ag", "4e", 0.0986, 0.0395, 0.343], ["Mn", "4e", 0.3915, 0.6884, 0.6532], ["O", "4e", 0.1973, 0.646, 0.0892], ["O", "4e", 0.23, 0.5612, 0.4826], ["O", "4e", 0.2818, 0.2264, 0.788], ["O", "4e", 0.4212, 0.6152, 0.8369]], "relaxed_in": "r²SCAN", "starting_structure": "a measured one from the Crystallography Open Database"}, "values": {"net_doping_per_cm3": [1e+18, 1e+19, 1e+20, 1e+21], "seebeck_coefficient_microvolt_per_K": {"300 K": [-674, -476, -284, -116], "600 K": [-320, -552, -364, -172], "900 K": [100, -60, -376, -210]}, "seebeck_coefficient_with_scattering_by_density_of_states_microvolt_per_K": {"300 K": [-584, -387, -199, -66], "600 K": [-185, -483, -300, -118], "900 K": [189, 54, -312, -160]}, "seebeck_coefficient_by_axis_microvolt_per_K": {"best conducting": {"300 K": [-673, -476, -284, -118], "600 K": [-270, -552, -366, -174], "900 K": [132, -26, -372, -209]}, "second": {"300 K": [-683, -485, -292, -114], "600 K": [-448, -549, -357, -160], "900 K": [-34, -184, -376, -198]}, "third": {"300 K": [-635, -437, -247, -103], "600 K": [-197, -565, -384, -214], "900 K": [225, null, -405, -265]}}, "conductivity_over_relaxation_time_1e18_per_ohm_m_s": {"300 K": [0.0095, 0.095, 0.93, 8.0], "600 K": [0.012, 0.069, 0.67, 6.0], "900 K": [0.17, 0.16, 0.51, 4.5]}, "conductivity_over_relaxation_time_by_axis_1e18_per_ohm_m_s": {"best conducting": {"300 K": [0.016, 0.16, 1.6, 14], "600 K": [0.022, 0.12, 1.2, 10], "900 K": [0.31, 0.3, 0.89, 7.7]}, "second": {"300 K": [0.0099, 0.099, 0.98, 9.0], "600 K": [0.011, 0.073, 0.71, 6.2], "900 K": [0.13, 0.14, 0.51, 4.4]}, "third": {"300 K": [0.0024, 0.024, 0.22, 1.4], "600 K": [0.003, 0.015, 0.15, 1.3], "900 K": [0.058, 0.054, 0.14, 1.2]}}, "undoped_seebeck_coefficient_microvolt_per_K": {"300 K": 290, "600 K": 165, "900 K": 118}, "undoped_seebeck_coefficient_with_scattering_by_density_of_states_microvolt_per_K": {"300 K": 322, "600 K": 268, "900 K": 202}, "undoped_seebeck_coefficient_by_axis_microvolt_per_K": {"best conducting": {"300 K": 418, "600 K": 222, "900 K": 149}, "second": {"300 K": null, "600 K": -23, "900 K": -16}, "third": {"300 K": 223, "600 K": 314, "900 K": 241}}, "undoped_conductivity_over_relaxation_time_1e18_per_ohm_m_s": {"300 K": 4.3e-06, "600 K": 0.011, "900 K": 0.17}, "undoped_conductivity_over_relaxation_time_by_axis_1e18_per_ohm_m_s": {"best conducting": {"300 K": 8.2e-06, "600 K": 0.021, "900 K": 0.32}, "second": {"300 K": 3.6e-06, "600 K": 0.0088, "900 K": 0.13}, "third": {"300 K": 1e-06, "600 K": 0.0031, "900 K": 0.059}}, "undoped_carriers_of_each_sign_per_cm3": {"300 K": 180000000000000.0, "600 K": 6.1e+17, "900 K": 1.3e+19}, "fermi_level_above_the_conduction_band_bottom_eV": {"300 K": [-0.13, -0.07, -0.01, 0.08], "600 K": [-0.32, -0.22, -0.1, 0.04], "900 K": [-0.36, -0.34, -0.21, -0.02]}, "conductivity_mass_in_electron_masses": {"300 K": [3.0, 3.0, 3.0, 3.5], "600 K": [4.1, 4.1, 4.2, 4.7], "900 K": [5.7, 5.7, 5.7, 6.3]}, "seebeck_mass_in_electron_masses": {"300 K": [4.0, 4.0, 4.2, 4.3], "600 K": [3.9, 3.9, 3.9, 3.8], "900 K": [3.7, 3.7, 3.6, 3.5]}, "highest_power_factor_over_relaxation_time_1e10_W_per_m_K2_s": {"300 K": 12, "600 K": 18, "900 K": 20}, "doping_at_that_power_factor_per_cm3": {"300 K": 6e+20, "600 K": 9e+20, "900 K": 1e+21}, "seebeck_coefficient_at_that_power_factor_microvolt_per_K": {"300 K": -153, "600 K": -182, "900 K": -210}, "gap_of_these_bands_eV": 0.71}, "ground_state": {"method": "r²SCAN", "program": "dft", "energy_above_hull_meV_per_atom": 75, "magnetic_order": "none"}, "notes_on_the_results": {"notes": ["The undoped crystal's own electrons and holes change the coefficient by 10 μV/K or more up to 10¹⁸ per cm³ at 600 K and up to 10²⁰ at 900 K, and the second set's often at heavier doping and lower temperature too. Those values, of which some even have their sign reversed, hang on the gap, and on giving electrons and holes the same relaxation time. r²SCAN usually makes a gap too narrow. HSE06 gives these bands a gap of 1.41 eV.", "The bands have a gap of 0.71 eV, against a gap of 0.73 eV without spin–orbit coupling.", "Within 0.3 eV of their bottom, the conduction bands have minima at the zone-boundary point k = (0.5, 0, 0) (one valley), at a point near k = (0.49, 0, −0.24) (2 valleys, 0.05 eV higher) and at the zone-boundary point k = (0.5, 0.5, 0) (one valley, shared by 2 bands, 0.24 eV higher). Here k is in the reciprocal axes of the conventional cell. Valleys with a barrier of under 15 meV between them count as one. Where two bands cross, the interpolation can make the crossing look like a valley.", "The sums count the calculated bands' states within 1.2 eV of the band edges, with BoltzTraP2's limit on the Fermi function's argument (fd._FD_XMAX) set to 60. For the second set, our script finds the mean squared velocity at each energy in bins of 0.005 meV, on up to eight randomly shifted k-meshes.", "BoltzTraP2 interpolated the bands from 497 k-points that symmetry leaves distinct, and misses further points near the edges by about 1 meV. The crystal's lattice planes lie up to 8.3 Å apart, so each k-point near a band edge was put on a line of 12 across the zone, at right angles to those planes. As a check, the sums were repeated with lines of half as many, and with a Fourier series that is smoother from one line to the next, each time with other random shifts. That changes the given tables of Seebeck coefficients and conductivities by 5% or less, with a coefficient's size taken as at least 86 μV/K and at most 500. Any that it changes by over 5%, or doesn't give, is null, as is an axis's coefficient wherever its conductivity is. So is any mass or power factor that rests on one, or itself changes by over 10%, or whose best doping isn't settled.", "The highest power factor is sought among the dopings of 10¹⁷ to 10²¹ per cm³ that give the coefficient the carriers' own sign, and leave the Fermi level within 0.5 eV of the gap. At 900 K it is still rising at one of those limits."]}, "run_times": {"this_property": ["r²SCAN+SOC single point with band energies, 2 runs (24 atoms, 60 k-points): 34 s (bands at 44 k-points) and 43 s (bands at 42 k-points) on 16 vCPUs (AMD EPYC).", "r²SCAN+SOC single point with band energies, 4 runs (24 atoms, 60 k-points): from 81 s to 2.5 min (both of those: bands at 114 k-points) on 16 vCPUs (Intel Xeon), summing to 7.7 min.", "BoltzTraP2, band interpolation and Boltzmann transport, 3 runs (24 atoms, 18 bands): from 12 s to 21 s (both of those: 497 irreducible k-points) on 4 vCPUs (AMD EPYC), summing to 53 s.", "BoltzTraP2, band interpolation and search for valleys (24 atoms, 18 bands, 160 irreducible k-points): 4 s on 4 vCPUs (AMD EPYC).", "Together these used 2.5 vCPU-hours."]}}